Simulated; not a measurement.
{"property": "XPS core-level shifts at a defect", "host": "orthorhombic Si₂N₂O", "formula": "Si2N2O", "space_group": "Cmc2_1", "defect": "Sc on a site of Si", "symbol": "Sc_Si(-1)", "charge": -1, "series": ["Core-level shifts of the host's atoms around a guest on a site of Si in orthorhombic Si₂N₂O"], "method": "Every value is calculated by DFT, and not measured, in the plane-wave PAW program VASP 6.6.1. The cell has 160 sites, on a lattice from r²SCAN in our DFT code, with one mean-value k-point, a cutoff of 410 eV and the PAW files N, O, Sc_sv and Si_GW. The start is the lowest state of this charge in an earlier search of many sites, shapes and spins, in r²SCAN and HSE06. Its relaxation is in the meta-GGA r²SCAN, as a closed shell. That state's bonds, charges and core levels are used to choose at most three atoms, within 5.5 Å of the defect. On that structure, r²SCAN, the screened hybrid HSE06 and the GGA PBEsol give each one's binding energy as the difference of two total energies (ΔSCF), without and with a whole core hole. Its electron leaves the cell, the valence electrons relax, and the atoms and the other core electrons are held. The hole has no spin, and there is no spin–orbit coupling. Such an energy holds a constant of the PAW file, so only its shift is given, from a reference in the same supercell. Our own code aligns each cell with the perfect one by its far atoms' core levels, and takes out the potential of a charged defect's images, as Kumagai and Oba's point charges (Phys. Rev. B 89, 195205) in the crystal's calculated static permittivity. Bader charges are from critic2, with the smooth valence density summed in the whole density's basins, so they can differ from all-electron ones. The warm-ups start from neutral atoms' density, which in a charged cell draws a harmless warning from VASP's mixer (BRMIX).", "definitions": "A positive shift is to a higher binding energy. It's that between two peaks of one sample, with one Fermi level, in the limit of few defects. A defect that moves the Fermi level also moves all the peaks together, which isn't counted. A charged defect's own potential is counted, with no screening by free carriers or by a nearby defect of the other sign. The initial-state part is from the Kohn–Sham core level in the ground state, and the screening part is the rest, which is negative where the electrons screen the hole better than at the reference. The final state is the one that an SCF with a closed shell reached, and there are no satellites, widths or intensities. Few atoms lie beside a dilute defect, so a shift doesn't show that its peak could be seen. A small v is a vacancy.", "lab_check": "This method missed its lab check, whose mark was a mean miss of 25%. On 36 shifts of a host's atom with one or two known bonds changed, r²SCAN's mean miss was 0.63 eV, or 56% of the measured shifts' mean size (59% in HSE06 and 52% in PBEsol). Of the 34 that were measured at 0.3 eV or more, it gave 33 the right sign and 1 almost no shift, but it gave the smaller shift of Si–H in silicon the wrong sign. All are lines of O, C, Si, Ge or As, so no metal's line was checked, and none was measured at a lone defect in a bulk crystal. They are of the same bond at a surface, at an interface or in a film, where its strain, screening and charge differ. Our shift was too large in 13 of the 14 where our defect was charged (mostly O–H), and too small in 15 of the 22 where it was neutral. On 6 shifts between two forms of a guest, mostly in heavily doped or implanted samples, r²SCAN's mean miss was 2.55 eV (89%), with every sign right. Most of that miss is from two shifts in SiO₂ between forms of opposite charge, which it made about 2.5 times too large.", "known_error": "In our tests in r²SCAN, a cell about twice as large moved 35 shifts at 16 charged defects by a mean 0.02 eV (1.5% of their mean size) and at most 0.08, and 12 shifts at 6 neutral ones by a mean 0.04 eV (6%) and at most 0.15, at a deep defect in silicon. A cutoff of 600 eV with harder PAW files for the light elements moved 20 shifts by a mean 0.01 eV (0.7%). Like atoms' core levels in the perfect cells differ by up to 0.04 eV, and mostly by under 0.01, so a shift of under 0.1 eV means little. Searching 47 defects again, with three times the random moves, found a state that was over 0.1 eV lower at 5 of their 154 stable charges (3%), all in oxides.", "notes": ["Sc's own line isn't given, as this defect is the reference for Sc's other forms in this crystal.", "In our tests on a few gas molecules, the frozen core of this PAW file for Si made Si 2p shifts about 10% larger than all-electron ΔSCF's in PySCF with bonds to F or Cl, and about 20% with bonds to O."], "lines": [{"line": "N 1s", "atom": "N3", "which": "the N whose bonds the defect changes most, or one of several such, which is on or near a site of its own, 2.0 Å from the nearest part of the defect", "neighbours_in_r²SCAN": "2 Si at 1.66 Å and 1 Sc at 2.00 Å", "Bader_charge_in_r²SCAN_e": -2.18, "against": "the line of N in the perfect crystal", "shift_eV": {"r²SCAN": -2.0, "HSE06": -2.01, "PBEsol": -1.93}, "agreement_between_methods": "The three methods agree on the sign. They span 0.08 eV, or 4% of their mean size.", "parts_in_r²SCAN_eV": {"initial_state": -1.82, "screening": -0.18}, "alignment_and_images_included_in_r²SCAN_eV": -0.52, "reference_sites_in_r²SCAN": [{"neighbours": "3 Si at 1.72 to 1.73 Å", "Bader_charge_e": -2.31}]}, {"line": "O 1s", "atom": "O2", "which": "the O whose bonds the defect changes most, or one of several such, which is on or near a site of its own, 1.9 Å from the nearest part of the defect", "neighbours_in_r²SCAN": "1 Si at 1.59 Å and 1 Sc at 1.91 Å", "Bader_charge_in_r²SCAN_e": -1.5, "against": "the line of O in the perfect crystal", "shift_eV": {"r²SCAN": -2.24, "HSE06": -2.22, "PBEsol": -2.17}, "agreement_between_methods": "The three methods agree on the sign. They span 0.07 eV, or 3% of their mean size.", "parts_in_r²SCAN_eV": {"initial_state": -1.82, "screening": -0.42}, "alignment_and_images_included_in_r²SCAN_eV": -0.52, "reference_sites_in_r²SCAN": [{"neighbours": "2 Si at 1.63 Å", "Bader_charge_e": -1.64}]}, {"line": "Si 2p", "atom": "Si12", "which": "of the Si at and around the defect, the one with the largest initial-state shift, which is on or near a site of its own, 3.2 Å from the nearest part of the defect", "neighbours_in_r²SCAN": "1 O at 1.59 Å and 3 N at 1.73 Å", "Bader_charge_in_r²SCAN_e": 3.11, "against": "the line of Si in the perfect crystal", "shift_eV": {"r²SCAN": -1.13, "HSE06": -1.13, "PBEsol": -1.1}, "agreement_between_methods": "The three methods agree on the sign. They span 0.03 eV, or 3% of their mean size.", "parts_in_r²SCAN_eV": {"initial_state": -1.08, "screening": -0.05}, "alignment_and_images_included_in_r²SCAN_eV": -0.5, "reference_sites_in_r²SCAN": [{"neighbours": "1 O at 1.63 Å and 3 N at 1.72 to 1.73 Å", "Bader_charge_e": 3.13}]}], "structure_in_r²SCAN": {"shape": "One Sc lies on a 4-fold site of Si, with 1 O at 1.91 Å and 3 N at 2.00 to 2.03 Å.", "largest_force_eV_per_Å": 0.03, "nearest_and_most_shifted_atoms": {"columns": "atom, x, y and z (Å from the defect's middle), Bader charge (e), and initial-state shift (eV; N 1s, O 1s and Si 2p) from its own site in the perfect crystal, or for one of the defect's own atoms from its reference", "rows": ["Sc1 0.000 0.000 0.000 +1.94 –", "O2 1.784 0.479 0.471 -1.50 -1.82", "N3 -0.526 -0.329 -1.906 -2.18 -1.82", "N4 -1.375 1.213 0.844 -2.19 -1.69", "N5 -0.469 -1.814 0.791 -2.18 -1.68", "Si6 -1.451 0.927 -2.477 +3.13 -0.99", "Si7 -0.152 -1.839 2.428 +3.12 -0.90", "Si8 -1.515 0.969 2.482 +3.12 -0.98", "Si9 -1.542 2.651 0.011 +3.12 -0.90", "Si10 -0.148 -1.843 -2.483 +3.13 -0.94", "N11 -1.049 2.416 -1.650 -2.31 -0.52", "Si12 3.197 -0.106 0.050 +3.11 -1.08", "N13 -0.543 -0.304 3.168 -2.31 -0.59", "Si14 -1.412 -2.946 0.001 +3.12 -0.90", "O15 1.433 -2.144 -2.170 -1.65 -0.61", "N16 -1.058 -3.090 -1.691 -2.31 -0.65"]}, "primitive_cell_Å": ["0.0000 0.0000 4.8559", "4.4423 2.7505 0.0000", "-4.4423 2.7505 0.0000"], "supercell_matrix": [[-2, 2, 1], [-2, -2, -1], [0, -2, 1]], "nearest_image_Å": 13.5}, "run_times": ["r²SCAN relaxation in VASP, with core levels and a triplet's single point (160 atoms): 738 s on 16 vCPUs (AMD EPYC).", "r²SCAN relaxation of the perfect cell in VASP, with core levels (160 atoms): 292 s on 16 vCPUs (AMD EPYC).", "r²SCAN single point in VASP, and its Bader charges in critic2, 2 runs (160 atoms): 213 to 393 s each on 16 vCPUs (AMD EPYC).", "r²SCAN single points without a core hole and with each, in VASP, from a semilocal warm-up, 4 runs (160 atoms): 330 to 1,137 s each on 16 vCPUs (AMD EPYC).", "HSE06 single point without a core hole, in VASP, from a semilocal warm-up, 2 runs (160 atoms): 695 to 838 s each on 16 vCPUs (AMD EPYC).", "HSE06 single point with a core hole, in VASP, from a semilocal warm-up, 6 runs (160 atoms): 564 to 966 s each on 16 vCPUs (AMD EPYC, Intel Xeon).", "PBEsol single points without a core hole and with each, in VASP, from a semilocal warm-up, 4 runs (160 atoms): 149 to 546 s each on 16 vCPUs (AMD EPYC).", "PBEsol single point without a core hole, in VASP, from a semilocal warm-up (160 atoms): 70 s on 16 vCPUs (AMD EPYC)."]}